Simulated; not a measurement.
{"formula": "MgZnSn2As4", "space_group": "I-4", "property": "point defect", "of": {"defect": "Al on Mg's site"}, "method": {"name": "HSE06 supercell at one k-point, with the atoms held where r²SCAN+rVV10 left them after a search in PBEsol, and corrected for its size", "program": "VASP 6.6.1, with our DFT code for the band gap and the permittivities, and pydefect 0.10.1 for the correction", "known_error": "Twenty donors' levels were 0.13 eV from measured ones on average, but the eight deeper than 0.1 eV were 0.3 off and the worst 1.2."}, "notes": ["Charges from +1 to −1 were calculated, in a supercell of 48 atoms whose images lie 11.1 Å apart. There, at one mean-value k-point, away from Γ, VASP relaxed seven defect structures with PBEsol, and then, with r²SCAN+rVV10, the best at each charge that the defect held. A relaxation stops, often at its first step in the second functional, once it is predicted to gain under 4 meV more in the first or 8 meV in the second, and that gain is counted. One that runs out of steps may have up to 50 meV left. The size correction (after Kumagai and Oba) uses a static permittivity of 13.6 to 14.1 by axis.", "Only the nearest neighbours are listed, so longer bonds may be left out.", "A shallow level's depth isn't the hybrid's own, since the model takes its mass and permittivity from the study in r²SCAN."], "caution": "Some of these results are doubtful; see the notes after them.", "structure": {"cell": {"a": 5.942, "c": 11.848}, "sites": [["Mg", "2a", 0, 0, 0], ["Zn", "2c", 0, 0.5, 0.25], ["Sn", "2b", 0, 0, 0.5], ["Sn", "2d", 0, 0.5, 0.75], ["As", "8g", 0.2376, 0.2593, 0.1288]], "relaxed_in": "r²SCAN+rVV10", "starting_structure": "a calculated one from the Open Quantum Materials Database"}, "values": {"host_band_gap_eV": 0.97, "stable_charges": [1, 0], "transition_levels": [{"charges": "+1/0", "above_valence_band_eV": 0.97, "below_conduction_band_eV": 0.0, "kind": "shallow donor"}]}, "ground_state": {"method": "r²SCAN+rVV10", "program": "our DFT code", "energy_above_hull_meV_per_atom": 8, "magnetic_order": "none"}, "notes_on_the_results": {"notes": ["VASP then ran HSE06 on two of the defect's structures and on the perfect cell, with the atoms held. Those are the states that were stable in r²SCAN or might become so, and the hybrid hasn't tested any other charge. The valence-band top is the perfect cell's highest level, moved by r²SCAN's step from its k-point to the true top, and the gap of 1.0 eV is HSE06's by our DFT code. These values leave out spin–orbit coupling, which narrows the ground state's gap by 0.08 eV.", "As the Fermi level rises through the gap, the defect's charge goes from +1 to 0. (+1/0) is shallow: no deeper state of its electron was found, and a hydrogen-like model with a calculated band mass of 0.081 free-electron masses binds it by under 0.01 eV. No negative state was found to be stable in the gap.", "Counting from the valence-band top, the study from r²SCAN+rVV10's energies, in the same gap, has (+1/0) shallow, under 0.01 eV from the conduction-band bottom by a hydrogen-like model.", "At a charge of +1, it has 4 As at 2.49 Å, where Mg had 4 As at 2.59 Å.", "At a charge of −1 the extra electrons spread widely from each of the search's usual starting structures that settled in PBEsol, whose conduction band lies too low. So two distorted starting structures were relaxed again at a k-point where that band lies 0.18 eV higher. None gave a settled structure with those electrons localised in the gap. A DX centre isn't ruled out.", "The remaining notes are on the crystal's structure and ground state.", "At its size, the gap in r²SCAN+rVV10 is typically 20 to 40% too narrow, by our tests, and can be under half the real one."]}, "run_times": {"this_property": ["Our DFT code, r²SCAN single point, 2 runs (8 atoms): 8 s (4×4×4 k-mesh) and 13 s (200 k-points) on 4 vCPUs.", "Our DFT code, r²SCAN single point with band energies, 3 runs (8 atoms): from 9 s (5×5×5 k-mesh, bands at 4 k-points) to 29 s (128 k-points, bands at 97 k-points) on 4 vCPUs (AMD EPYC), summing to 49 s.", "Our DFT code, HSE06 single point with band energies (8 atoms, 75 k-points, bands at 1 k-point): 51 s on 16 vCPUs (AMD EPYC).", "Our DFT code, r²SCAN DFPT Γ-point phonons, permittivity and Born charges with their ground state (8 atoms, 200 k-points, further k-points of its own for the field's response): 2.3 min on 16 vCPUs (AMD EPYC).", "pydefect, finite-size charge corrections, 8 runs: 2 to 3 s each on 4 vCPUs, summing to 17 s.", "Its runs, timed or not, include those on the perfect crystal, and the semilocal search for the defect's structures."]}}